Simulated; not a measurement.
{"formula": "TiAuGa", "space_group": "P6_3/mmc", "property": "magnetic ordering temperature, exchange couplings and magnons", "method": {"name": "r²SCAN linear response, with a classical Monte Carlo", "program": "The DFT code and UppASD 6.0.2"}, "notes": ["The spins are turned slightly, with all the electrons free to relax, and the energy is mapped on E = −Σ J e·e over pairs of unit vectors, so a positive J favours parallel spins.", "The Curie–Weiss temperature is much rougher than an ordering temperature, and can have the wrong sign where couplings compete.", "A coupling's neighbours are the number of such pairs that an atom of its first site has, on average.", "The values leave out spin–orbit coupling.", "The remaining notes are on the crystal's structure and ground state.", "r²SCAN can give a metal moments that are too large, or that the real one lacks, and can choose the wrong order."], "caution": "Some of these results are doubtful; see the notes after them.", "values": {"neel_temperature_K": 148, "mean_field_temperature_K": 258, "curie_weiss_temperature_K": 88, "model_keeps_the_order": true, "magnon_bandwidth_meV": 236, "fastest_magnon_speed_km_per_s": 49, "slowest_magnon_speed_km_per_s": 21, "mean_spins_with_what_they_induce_μB": {"Ti": 1.08}, "chief_couplings": [{"pair": "Ti–Ti", "distance_Å": 2.96, "neighbours": 2, "spins": "parallel", "J_meV": 20.9}, {"pair": "Ti–Ti", "distance_Å": 4.39, "neighbours": 2, "spins": "parallel", "J_meV": -6.0}, {"pair": "Ti–Ti", "distance_Å": 4.39, "neighbours": 4, "spins": "opposed", "J_meV": -2.0}, {"pair": "Ti–Ti", "distance_Å": 5.29, "neighbours": 4, "spins": "parallel", "J_meV": 1.9}, {"pair": "Ti–Ti", "distance_Å": 5.29, "neighbours": 8, "spins": "opposed", "J_meV": -1.1}, {"pair": "Ti–Ti", "distance_Å": 5.91, "neighbours": 2, "spins": "parallel", "J_meV": 3.1}, {"pair": "Ti–Ti", "distance_Å": 8.15, "neighbours": 12, "spins": "67% opposed", "J_meV": 0.7}, {"pair": "Ti–Ti", "distance_Å": 9.63, "neighbours": 2, "spins": "parallel", "J_meV": -1.5}, {"pair": "Ti–Ti", "distance_Å": 9.63, "neighbours": 4, "spins": "opposed", "J_meV": -0.9}, {"pair": "Ti–Ti", "distance_Å": 9.63, "neighbours": 6, "spins": "67% opposed", "J_meV": -0.5}, {"pair": "Ti–Ti", "distance_Å": 11.83, "neighbours": 2, "spins": "parallel", "J_meV": 1.3}]}, "structure": {"cell": {"a": 4.385, "c": 5.915}, "sites": [["Ti", "2a", 0, 0, 0], ["Au", "2c", "1/3", "2/3", 0.25], ["Ga", "2d", "1/3", "2/3", 0.75]], "relaxed_in": "r²SCAN", "starting_structure": "a calculated one, made by putting other elements into a structure from the Materials Project or the Crystallography Open Database and relaxing it with the learned potential PET-OMat"}, "ground_state": {"method": "r²SCAN", "program": "dft", "energy_above_hull_meV_per_atom": 9, "magnetic_order": "antiferromagnetic"}, "notes_on_the_results": {"notes": ["In this calculation it is a metal.", "All of one atom's couplings add up to: Ti +67.8 meV. In such a sum each counts as positive where it favours this order. The model fades them out between 12 and 24 Å, and each sum is of the faded ones, though the chief couplings are given whole. Pairs that the crystal's symmetry relates have different couplings in this order, which no Heisenberg model on a rigid lattice would give. One cause may be that the order strains the cell, so that the pairs' lengths differ from those listed by up to 0.02 Å. The couplings are therefore averaged for all but the magnons, and then add up to: Ti +66.7 meV. In the model, parallel spins lie 22 meV per spin above this order, with the structure held.", "In the model this order is stable against every small turn, so no spiral, canting or other order lies lower.", "Moments this small change their size as they turn, which the model leaves out, so the temperatures may be wrong by a factor of two or more.", "The magnons are from linear spin-wave theory without anisotropy. The higher magnons would be broadened by the electrons' spin flips. The model holds these small moments at a fixed size, so its magnons may be far off.", "The response is on a k-mesh of 500 points, with a smearing of 0.1 eV.", "A metal's distant couplings converge slowly. In our test on 142 metals of up to 16 atoms, by the force theorem, a k-mesh 1.5 times as fine, with the couplings faded out by 36 Å, changed the mean-field temperature by a median 1%. It changed those stiffnesses and magnon speeds that we would give as values by a median 3%, and one in ten by over 14%, and it reversed the order's stability against small turns in 9 of the metals.", "The remaining notes are on the crystal's structure and ground state.", "The crystal lies 9 meV per atom above another structure of this formula, one from our own calculations in space group P6_3mc.", "A non-collinear magnetic order, of which none was calculated, is likely to be lower.", "In its magnetic order, a distortion strains the crystal by up to 0.3%, which is averaged out in the structure that is given."]}, "run_times": {"this_property": ["r²SCAN single point (12 atoms, 72 k-points, spin-polarised, light settings): 12 s on 4 vCPUs (AMD EPYC).", "r²SCAN single point with exchange couplings (12 atoms, 500 k-points, spin-polarised): 16 min on 16 vCPUs (Intel Xeon).", "UppASD, classical Heisenberg Monte Carlo temperature scan with the model's ground state and spin waves (4 spins and 2,368 couplings per cell, supercells of some thousands of spins): 4.3 min on 4 vCPUs (Intel Xeon).", "Together these used 4.5 vCPU-hours."]}}